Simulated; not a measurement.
{"formula": "SrCaCuF6", "space_group": "P-31c", "property": "lattice thermal conductivity", "of": {"temperature_K": 300}, "method": {"name": "harmonic phonons by finite displacements in r²SCAN", "program": "Our DFT code for the forces and phonopy 4.13 for the interpolation, with our own scripts for the force constants and sums", "known_error": "In our tests of r²SCAN, 11 of 136 crystals with a measured structure had an imaginary mode, and in 7 crystals whose lowest mode was at 20i to 73i cm⁻¹, VASP's lay within 9 cm⁻¹ of it."}, "notes": ["Its magnetic state has less symmetry than its space group, as has any distortion that comes with it, which can split modes, and where it makes two kinds of one named point, the softer is listed.", "The remaining notes are on the crystal's structure and ground state.", "r²SCAN can choose the wrong magnetic order, or give one to a crystal that really has none."], "caution": "Some of these results are doubtful; see the notes after them.", "values": {"conductivity_W_per_m_K": null}, "structure": {"cell": {"a": 5.589, "c": 10.282}, "sites": [["Sr", "2b", 0, 0, 0], ["Ca", "2c", "1/3", "2/3", 0.25], ["Cu", "2d", "2/3", "1/3", 0.25], ["F", "12i", 0.0291, 0.367, 0.6397]], "relaxed_in": "r²SCAN", "starting_structure": "a calculated one from the Alexandria database"}, "ground_state": {"method": "r²SCAN", "program": "our DFT code", "energy_above_hull_meV_per_atom": 105, "magnetic_order": "ferromagnetic", "kind_of_order_is_decided_in_this_method": false}, "notes_on_the_results": {"notes": ["No conductivity was calculated, since the Boltzmann equation needs every phonon to be real.", "There are imaginary modes at 6 of the 6 wavevectors that were calculated. The lowest calculated mode is 97i cm⁻¹ at Γ. It has 92% of its kinetic energy on F. F moves furthest. So the crystal would distort at 0 K, unless zero-point motion prevents it. Heat can make such a structure stable, which harmonic phonons can't show.", "The remaining notes are on the crystal's structure and ground state.", "The magnetic order is undecided, since the lowest states are too close to rank with confidence.", "The gap depends on the order: in r²SCAN and on the same k-points, another state, with opposed spins and no net moment, has a gap that is 0.07 eV wider.", "A distortion to a lower symmetry strains the crystal by up to 2.9% and shifts atoms by up to 0.09 Å, which is averaged out in the structure that is given.", "Without a U, the gap in r²SCAN of a compound with moments on an open d shell can be several times too narrow."]}, "run_times": {"this_property": ["Our DFT code, r²SCAN single point, 134 runs (spin-polarised): from 12 s (18 atoms, 96 k-points) to 2.1 min (36 atoms, 48 k-points) on 16 vCPUs, summing to 2.1 h.", "Our DFT code, PBEsol+U single point, 4 runs (18 atoms, spin-polarised): from 17 s (24 k-points, light settings) to 24 s (40 k-points) on 4 vCPUs (Intel Xeon), summing to 81 s.", "Our DFT code, PBEsol+U search for the lowest filling of the orbitals, 2 runs (18 atoms, 12 k-points, spin-polarised, light settings): 8 s to 2.8 min each on 4 vCPUs.", "Our DFT code, PBEsol+U relaxation, 3 runs (18 atoms, spin-polarised): from 11 s to 20 s (both of those: 40 k-points, 6 steps) on 16 vCPUs (Intel Xeon), summing to 49 s.", "Our DFT code, PBEsol+U single point with band energies, 2 runs (18 atoms, 144 k-points, spin-polarised): 16 s (bands at 32 k-points) and 23 s (bands at 75 k-points) on 16 vCPUs (Intel Xeon).", "Our DFT code, PBEsol+U DFPT permittivity and Born charges with their ground state (18 atoms, 40 k-points, further k-points of its own for the field's response, spin-polarised): 34 s on 16 vCPUs (Intel Xeon).", "phonopy, phonon spectrum and thermal properties from given force constants (18 atoms): 23 s on 4 vCPUs (Intel Xeon).", "phonopy, phonon density of states from given force constants (18 atoms): 10 s on 4 vCPUs (Intel Xeon).", "Together these used 34 vCPU-hours."]}}